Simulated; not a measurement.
{"formula": "Bi2O3", "space_group": "P-42_1c", "property": "Seebeck coefficient against doping and temperature", "of": {"carriers": "holes"}, "method": {"name": "Boltzmann equation at a constant relaxation time, on HSE06's bands with spin–orbit coupling, as our own script fitted them to its levels and r²SCAN's", "program": "The DFT code and BoltzTraP2 26.3.1"}, "notes": ["BoltzTraP2 interpolated the bands from 92 k-points that symmetry leaves distinct, and misses further points near the edges by about 2 meV.", "Each mass is that of one parabolic band with as many holes and the same conductivity or Seebeck coefficient.", "The values without an axis are for grains of all orientations side by side.", "While one sign of carrier conducts, the coefficient depends on how the relaxation time changes with energy, and not on its length. The second set of values has scattering in proportion to the density of states, which in doped crystals missed measurements by more, nearly always falling short, and sometimes had the wrong sign.", "Doping only moves the Fermi level in the static crystal's bands, which is crude at 10²¹ per cm³. Phonon drag and polarons are left out, and whether the crystal can be so doped or so heated isn't calculated.", "The remaining notes are on the crystal's structure and ground state.", "A real form can lie above another if it is made at high pressure or temperature. DFT can also misrank two forms, as r²SCAN puts rutile above anatase, and hcp Co above bcc.", "With spin–orbit coupling a gap in r²SCAN is usually too narrow, so it needn't be nearer the real one than the gap without."], "caution": "Some of these results are doubtful; see the notes after them.", "structure": {"cell": {"a": 7.851, "c": 5.637}, "sites": [["Bi", "8e", 0.0271, 0.2586, 0.243], ["O", "4d", 0, 0.5, 0.4018], ["O", "8e", 0.1794, 0.2111, 0.5467]], "relaxed_in": "r²SCAN", "starting_structure": "a measured one from the Crystallography Open Database"}, "values": {"net_doping_per_cm3": [1e+18, 1e+19, 1e+20, 1e+21], "seebeck_coefficient_microvolt_per_K": {"300 K": [702, 504, 311, 154], "600 K": [809, 610, 413, 223], "900 K": [847, 649, 451, 254]}, "seebeck_coefficient_with_scattering_by_density_of_states_microvolt_per_K": {"300 K": [611, 413, 221, 80], "600 K": [742, 543, 348, 174], "900 K": [808, 610, 413, 225]}, "seebeck_coefficient_by_axis_microvolt_per_K": {"a": {"300 K": [678, 480, 287, 132], "600 K": [789, 591, 394, 208], "900 K": [838, 640, 442, 248]}, "c": {"300 K": [731, 533, 339, 173], "600 K": [825, 626, 428, 234], "900 K": [854, 656, 457, 258]}}, "conductivity_over_relaxation_time_1e18_per_ohm_m_s": {"300 K": [0.0068, 0.067, 0.66, 5.5], "600 K": [0.0054, 0.053, 0.53, 5.1], "900 K": [0.0048, 0.048, 0.47, 4.6]}, "conductivity_over_relaxation_time_by_axis_1e18_per_ohm_m_s": {"a": {"300 K": [0.0055, 0.055, 0.53, 3.9], "600 K": [0.0036, 0.036, 0.36, 3.2], "900 K": [0.003, 0.03, 0.3, 2.9]}, "c": {"300 K": [0.0092, 0.092, 0.92, 8.8], "600 K": [0.0088, 0.088, 0.88, 8.7], "900 K": [0.0082, 0.082, 0.82, 8.1]}}, "fermi_level_below_the_valence_band_top_eV": {"300 K": [-0.14, -0.08, -0.02, 0.06], "600 K": [-0.35, -0.24, -0.12, 0.02], "900 K": [-0.59, -0.41, -0.23, -0.04]}, "conductivity_mass_in_electron_masses": {"300 K": [4.2, 4.2, 4.3, 5.1], "600 K": [5.3, 5.3, 5.3, 5.6], "900 K": [5.9, 5.9, 5.9, 6.1]}, "seebeck_mass_in_electron_masses": {"300 K": [5.0, 5.0, 5.2, 6.3], "600 K": [5.7, 5.7, 5.8, 5.8], "900 K": [5.2, 5.2, 5.2, 5.0]}, "highest_power_factor_over_relaxation_time_1e10_W_per_m_K2_s": {"300 K": 13, "600 K": 25, "900 K": 30}, "doping_at_that_power_factor_per_cm3": {"300 K": 1e+21, "600 K": 1e+21, "900 K": 1e+21}, "seebeck_coefficient_at_that_power_factor_microvolt_per_K": {"300 K": 154, "600 K": 223, "900 K": 254}, "gap_of_these_bands_eV": 2.49}, "ground_state": {"method": "r²SCAN", "program": "dft", "energy_above_hull_meV_per_atom": 8, "magnetic_order": "none"}, "notes_on_the_results": {"notes": ["The bands are r²SCAN's, corrected by a fit to HSE06's own levels at 48 k-points. Near the edges the fit misses a point that is left out of it by about 9 meV, on average.", "The bands have a gap of 2.49 eV, against a gap of 1.93 eV in r²SCAN with spin–orbit coupling.", "Within 0.3 eV of their top, the valence bands have maxima at Γ (one valley), at Γ (one valley, 0.07 eV lower), at X (2 valleys, 0.10 eV lower), at a point near k = (0.29, 0.29, 0) (4 valleys, with one spin, 0.15 eV lower) and further off at other points. Here k is in the reciprocal axes of the conventional cell. Valleys with a barrier of under 15 meV between them count as one. Where the coupling parts the spins, a valley that is named for a point may lie beside it.", "The highest power factor is sought among the dopings of 10¹⁷ to 10²¹ per cm³ that give the coefficient the carriers' own sign, and leave the Fermi level within 0.5 eV of the gap. At 300, 600 and 900 K it is still rising at one of those limits.", "The remaining notes are on the crystal's structure and ground state.", "The crystal lies 8 meV per atom above another structure of this formula, a measured one (COD 1526458) in space group P2_1/c.", "Without spin–orbit coupling, a wide gap in r²SCAN of an oxide of Bi is typically within about 10% of the measured edge of absorption."], "on_the_method": {"known_error": "In our only tests with gaps over 1 eV in r²SCAN, on three oxides and TiCoSb, whose gaps reach 2.2 eV, it fell short of all 14 measured coefficients, typically by a third."}}, "run_times": {"this_property": ["r²SCAN+SOC single point with band energies, 5 runs (20 atoms, 24 k-points): from 24 s (bands at 6 k-points) to 85 s (bands at 57 k-points) on 16 vCPUs (AMD EPYC), summing to 3.9 min.", "Gaussian-process model of a hybrid's correction to the bands, 4 runs: 2 s each on 4 vCPUs, summing to 8 s.", "HSE06+SOC single point with band energies, 7 runs (20 atoms, 3×3×3 k-mesh, bands at 6 k-points, light settings): 3.2 to 3.5 min each on 32 vCPUs (AMD EPYC), summing to 24 min.", "BoltzTraP2, band interpolation and Boltzmann transport (20 atoms, 24 bands, 92 irreducible k-points): 5 s on 4 vCPUs (Intel Xeon).", "BoltzTraP2, band interpolation and search for valleys (20 atoms, 24 bands, 92 irreducible k-points): 2 s on 4 vCPUs (Intel Xeon).", "Together these used 14 vCPU-hours."]}}